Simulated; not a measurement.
{"material": "PtSb on α-Ga₂O₃(0001)", "family": "contacts to zinc oxide and gallium oxide", "design": {"semiconductor": "alpha-Ga2O3", "face": "(0001)", "contact": "PtSb"}, "name": "PtSb on α-Ga₂O₃(0001)", "semiconductor": "alpha-Ga2O3", "semiconductor_face": "(0001)", "contact": "PtSb", "contact_structure": "relaxed from COD 1538731", "contact_space_group": "P6_3/mmc", "spin": "none, so any magnetic order is left out", "terminating_element": null, "segregated_element": null, "method": "Periodic cells of alternating semiconductor and contact, each with two interfaces and its own orientation of the contact, which takes the strain. The learned potential PET-MAD chose each cell's endings and arrangement. Our DFT code then relaxed all but the semiconductor's middle in r²SCAN (PAW, 480 eV). A barrier joins r²SCAN's Fermi level to the bulk's HSE06 band edges through the electrostatic potential in that middle, with spin–orbit coupling in the valence edge. It and the interface energy are means of the cell's two interfaces. The interface energy is against the bulk semiconductor and the strained contact, whose strain energy is the learned potential's, at the chemical potentials given, which are in the middle of any range that is left free, and against the pure element for any added atoms. That with no reservoir has each cell at the potentials that favour it least, of those that the two crystals allow. A relaxation has settled once its forces are under 0.12 eV/Å and the next step promises under 0.03 eV, or once they are under 0.35 eV/Å and two steps have gained under 0.03 eV.", "check_against_measurements": {"summary": "This method failed its comparison with measurements on such contacts. Against published electron barriers of 28 contacts on ZnO and β-Ga₂O₃, it was 0.57 eV off (root mean square), and 0.28 eV too low on average. The difference between two contacts was 0.75 eV off, which is worse than the 0.25 eV of predicting none, as it makes barriers vary with the metal far more than measured ones do. Compounds and interface energies are unchecked. That comparison came before the search was made to favour stoichiometric faces, and a rerun of most of its cases was still worse than predicting none. The calculated gaps of ZnO and β-Ga₂O₃ are only 2.50 and 4.19 eV, against a measured 3.35 (as quoted in Allen's thesis, University of Canterbury, 2008) and 4.88 (as quoted by Mock et al., Physical Review B 96, 245205, 2017), so hole barriers are probably too low. So these values are this method's, and aren't known to be a real contact's.", "properties": {}}, "notes": ["with one cell, the barrier is that of the arrangement found, and another search could give a different one", "every interface is clean and at 0 K; the search lets the outer 3 to 4 Å of each crystal mix, which for a reactive metal can take up most or all of the contact, as that may be only 11 Å thick", "the search is short and can miss the lowest arrangement, and the barriers have no image lowering or band bending", "the k-mesh is shifted to leave out the zone's centre, so states at a band's very edge aren't sampled; a negative barrier means that the Fermi level lies in the band, and its size is rough", "VASP supplied the band edges' small steps from the k-mesh to the true extrema, and the spin–orbit shift", "in choosing the cells, any more or less O than a stoichiometric face has was priced at whichever end of the semiconductor's range of chemical potentials favours it least"], "electron_barrier_eV": 2.03, "hole_barrier_eV": 2.59, "hse06_band_gap_eV": 4.62, "interface_energy_J_per_m2": 1.53, "interface_energy_with_no_reservoir_J_per_m2": 1.64, "values_are": "means over the cells", "cells_without_a_result": 0, "barrier_standard_error_eV": 0.27, "barrier_standard_error_is": "from the difference between a cell's two interfaces", "chemical_potentials_against_the_elements_eV": {"Ga": -2.59, "O": -1.72, "Pt": -0.43, "Sb": -0.43}, "cells": [{"contact_face": "(0001)", "contact_strains_percent": [3.3, 3.3], "area_angstrom2": 64.5, "formula": "Ga54O81Pt26Sb28", "electron_barrier_eV": 2.03, "hole_barrier_eV": 2.59, "interface_energy_J_per_m2": 1.53, "rough_electron_barriers_at_the_semiconductors_upper_and_lower_faces_from_the_field_in_its_middle_eV": [2.3, 1.76], "k_mesh": [4, 4, 1], "largest_force_eV_per_angstrom": 0.058, "relaxation_settled": true, "thickest_mixed_layer_angstrom": 0.0, "contact_atoms": 54, "contact_atoms_over_3.6_angstrom_from_the_semiconductors": 44, "structure_from_the_learned_potential": {"lattice_angstrom": [[0.0, 8.633, 0.0], [-7.476, -4.317, 0.0], [-2.955, -1.946, 40.115]], "species": ["Sb", "Sb", "Sb", "Sb", "Pt", "Pt", "Pt", "Pt", "Pt", "Sb", "Sb", "Pt", "Sb", "Sb", "Ga", "Ga", "Ga", "O", "O", "O", "O", "O", "O", "O", "O", "O", "Ga", "Ga", "Ga", "Ga", "Ga", "Ga", "O", "O", "O", "O", "O", "O", "O", "O", "O", "Ga", "Ga", "Ga", "Ga", "Ga", "Ga", "O", "O", "O", "O", "O", "O", "O", "O", "O", "Ga", "Ga", "Ga", "Ga", "Ga", "Ga", "O", "O", "O", "O", "O", "O", "O", "O", "O", "Ga", "Ga", "Ga", "Ga", "Ga", "Ga", "O", "O", "O", "O", "O", "O", "O", "O", "O", "Ga", "Ga", "Ga", "Ga", "Ga", "Ga", "O", "O", "O", "O", "O", "O", "O", "O", "O", "Ga", "Ga", "Ga", "Ga", "Ga", "Ga", "O", "O", "O", "O", "O", "O", "O", "O", "O", "Ga", "Ga", "Ga", "Ga", "Ga", "Ga", "O", "O", "O", "O", "O", "O", "O", "O", "O", "Ga", "Ga", "Ga", "Ga", "Ga", "Ga", "O", "O", "O", "O", "O", "O", "O", "O", "O", "Ga", "Ga", "Ga", "Sb", "Sb", "Sb", "Sb", "Pt", "Pt", "Pt", "Pt", "Sb", "Sb", "Sb", "Sb", "Pt", "Pt", "Pt", "Pt", "Sb", "Sb", "Sb", "Sb", "Pt", "Pt", "Pt", "Pt", "Sb", "Sb", "Sb", "Sb", "Pt", "Pt", "Pt", "Pt", "Sb", "Sb", "Sb", "Sb", "Pt", "Pt", "Pt", "Pt"], "cartesian_positions_angstrom": [[-1.433, 0.36, -14.984], [-5.127, -1.799, -14.938], [-1.454, 4.831, -14.854], [-5.111, 2.621, -14.644], [-6.657, 0.698, -13.468], [-6.114, 4.766, -13.398], [-2.634, 2.982, -13.382], [-1.273, 0.602, -12.422], [-5.092, -1.444, -12.363], [-0.261, 3.01, -12.039], [-3.696, 0.558, -11.375], [-2.394, 6.772, -12.02], [-7.229, 2.705, -11.845], [-3.958, 4.661, -11.788], [-2.433, 6.996, -9.567], [-0.059, 2.887, -9.384], [-5.002, 2.906, -9.297], [-3.387, -0.021, -9.334], [-5.898, 1.368, -9.014], [-3.232, 2.779, -8.959], [-5.768, -1.515, -8.981], [-5.863, 4.436, -8.969], [-0.987, 1.379, -8.939], [-0.856, 4.445, -8.92], [-3.459, 5.644, -8.953], [-0.743, 7.109, -8.94], [-4.987, -0.03, -8.123], [-0.043, -0.006, -8.072], [-2.51, 4.308, -8.039], [-2.457, 1.492, -7.653], [-5.018, -2.882, -7.739], [-7.484, 1.424, -7.71], [-4.188, 1.304, -6.802], [-6.506, 0.014, -6.727], [-1.733, 2.994, -6.69], [-4.214, -1.321, -6.796], [-6.724, 2.97, -6.731], [-4.05, 4.318, -6.727], [-6.715, -3.001, -6.715], [-1.574, 0.011, -6.753], [-1.722, 5.633, -6.696], [0.014, 2.882, -5.884], [-2.498, -1.442, -5.906], [-4.99, 2.869, -5.895], [-4.986, -0.007, -5.326], [-7.468, -4.317, -5.296], [-2.491, 4.326, -5.285], [-3.259, -0.129, -4.495], [-0.753, 1.563, -4.476], [-3.474, 2.875, -4.488], [-5.742, 4.181, -4.469], [-3.253, 5.89, -4.478], [-5.957, -1.438, -4.487], [-0.754, 4.182, -4.467], [-5.729, 1.563, -4.495], [-0.979, 7.204, -4.479], [-2.492, 1.439, -3.657], [-4.984, -2.878, -3.657], [0.0, 5.755, -3.657], [0.0, 2.878, -3.064], [-2.492, -1.439, -3.064], [-4.984, 2.878, -3.064], [-6.72, 0.128, -2.24], [-1.736, 2.75, -2.24], [-6.498, -2.878, -2.24], [-1.736, 0.128, -2.24], [-4.228, -1.567, -2.24], [-1.513, 5.755, -2.24], [-4.228, 4.445, -2.24], [-6.72, 2.75, -2.24], [-4.005, 1.439, -2.24], [-4.984, 0.0, -1.417], [-7.476, -4.316, -1.417], [-2.492, 4.316, -1.417], [-2.492, 1.439, -0.823], [-4.984, 5.755, -0.823], [-7.476, 1.439, -0.823], [-0.757, 1.311, 0.0], [-5.741, -1.311, 0.0], [-0.979, 4.316, 0.0], [-3.249, 5.627, 0.0], [-0.757, 7.322, 0.0], [-3.471, 0.0, 0.0], [-5.741, 1.311, 0.0], [-3.249, 3.006, 0.0], [-5.963, 4.316, 0.0], [0.0, 2.878, 0.823], [-2.492, -1.439, 0.823], [-4.984, 2.878, 0.823], [-4.984, 0.0, 1.417], [-7.476, -4.316, 1.417], [-2.492, 4.316, 1.417], [-4.228, 1.567, 2.24], [-6.72, -0.128, 2.24], [-4.005, -1.439, 2.24], [-6.72, -2.75, 2.24], [-1.736, -0.128, 2.24], [-6.498, 2.878, 2.24], [-1.736, 5.884, 2.24], [-4.228, 4.188, 2.24], [-1.513, 2.878, 2.24], [-2.492, 1.439, 3.064], [-4.984, -2.878, 3.064], [0.0, 5.755, 3.064], [0.0, 2.878, 3.657], [-2.492, -1.439, 3.657], [-4.984, 2.878, 3.657], [-5.734, -1.566, 4.475], [-3.252, 0.13, 4.472], [-5.965, 1.433, 4.469], [-0.756, 7.061, 4.47], [-5.753, 4.451, 4.481], [-0.975, 1.438, 4.484], [-3.241, 2.763, 4.486], [-0.756, 4.448, 4.482], [-3.472, 5.744, 4.478], [-4.983, 0.004, 5.296], [-7.488, -4.331, 5.311], [-2.483, 4.326, 5.326], [-2.49, 1.453, 5.895], [-4.994, -2.887, 5.864], [0.007, 5.756, 5.9], [-1.525, -0.001, 6.702], [-1.734, 5.643, 6.739], [-4.214, -1.36, 6.742], [-4.231, 1.338, 6.697], [-6.695, 3.001, 6.717], [-4.044, 4.324, 6.78], [-6.523, -0.022, 6.734], [-1.71, 3.005, 6.753], [-6.697, -2.959, 6.785], [-2.478, -1.438, 7.703], [-4.978, 2.866, 7.732], [-0.014, 2.897, 7.769], [-4.991, 0.006, 8.051], [-0.024, 0.015, 8.079], [-2.456, 4.303, 8.122], [-3.321, -0.129, 8.883], [-3.215, 5.801, 9.021], [-0.954, 7.263, 8.938], [-5.692, 1.496, 8.943], [-3.407, 2.931, 9.002], [-5.842, 4.173, 9.007], [-0.747, 1.515, 9.004], [-5.915, -1.374, 9.025], [-0.797, 4.248, 9.05], [-4.993, 5.73, 9.012], [-7.44, 1.507, 9.391], [-2.514, 1.409, 9.394], [-6.797, -1.604, 11.89], [-3.032, 4.865, 11.904], [-6.849, 2.576, 11.931], [-3.0, 0.609, 12.002], [-5.564, -3.81, 12.99], [-5.516, 0.504, 13.093], [-1.757, 2.777, 13.119], [-1.837, 7.018, 13.097], [-0.535, 4.887, 14.366], [-4.338, -1.695, 14.353], [-0.562, 0.531, 14.397], [-4.296, 2.687, 14.402], [-1.849, 2.598, 15.84], [-5.571, 0.509, 15.838], [-1.804, 6.966, 15.835], [-5.55, 4.82, 15.782], [-6.832, -1.639, 17.14], [-3.1, 0.5, 17.148], [-6.82, 2.687, 17.153], [-3.086, 4.83, 17.139], [-1.867, 2.698, 18.53], [-5.606, 0.538, 18.535], [-1.871, 7.008, 18.524], [-5.604, 4.857, 18.502], [-0.617, 4.868, 19.87], [-4.361, 2.715, 19.878], [-0.608, 0.552, 19.882], [-4.361, -1.618, 19.885], [-1.855, 2.738, 21.23], [-5.609, 0.564, 21.246], [-1.846, 7.036, 21.225], [-5.596, 4.885, 21.236], [-6.876, -1.594, 22.59], [-3.145, 0.529, 22.581], [-6.86, 2.722, 22.592], [-3.123, 4.85, 22.587], [-1.952, 2.572, 23.941], [-5.62, 0.544, 23.986], [-1.935, 6.978, 23.944], [-5.646, 4.91, 24.025]]}, "structure_relaxed_in_r2scan": {"lattice_angstrom": [[0.0, 8.633, 0.0], [-7.476, -4.317, 0.0], [-2.922, -2.095, 40.065]], "species": ["Sb", "Sb", "Sb", "Sb", "Pt", "Pt", "Pt", "Pt", "Pt", "Sb", "Sb", "Pt", "Sb", "Sb", "Ga", "Ga", "Ga", "O", "O", "O", "O", "O", "O", "O", "O", "O", "Ga", "Ga", "Ga", "Ga", "Ga", "Ga", "O", "O", "O", "O", "O", "O", "O", "O", "O", "Ga", "Ga", "Ga", "Ga", "Ga", "Ga", "O", "O", "O", "O", "O", "O", "O", "O", "O", "Ga", "Ga", "Ga", "Ga", "Ga", "Ga", "O", "O", "O", "O", "O", "O", "O", "O", "O", "Ga", "Ga", "Ga", "Ga", "Ga", "Ga", "O", "O", "O", "O", "O", "O", "O", "O", "O", "Ga", "Ga", "Ga", "Ga", "Ga", "Ga", "O", "O", "O", "O", "O", "O", "O", "O", "O", "Ga", "Ga", "Ga", "Ga", "Ga", "Ga", "O", "O", "O", "O", "O", "O", "O", "O", "O", "Ga", "Ga", "Ga", "Ga", "Ga", "Ga", "O", "O", "O", "O", "O", "O", "O", "O", "O", "Ga", "Ga", "Ga", "Ga", "Ga", "Ga", "O", "O", "O", "O", "O", "O", "O", "O", "O", "Ga", "Ga", "Ga", "Sb", "Sb", "Sb", "Sb", "Pt", "Pt", "Pt", "Pt", "Sb", "Sb", "Sb", "Sb", "Pt", "Pt", "Pt", "Pt", "Sb", "Sb", "Sb", "Sb", "Pt", "Pt", "Pt", "Pt", "Sb", "Sb", "Sb", "Sb", "Pt", "Pt", "Pt", "Pt", "Sb", "Sb", "Sb", "Sb", "Pt", "Pt", "Pt", "Pt"], "cartesian_positions_angstrom": [[-1.415, 0.529, -15.057], [-5.128, -1.65, -15.033], [-1.452, 5.01, -14.868], [-5.116, 2.809, -14.665], [-6.646, 0.943, -13.455], [-6.18, 4.983, -13.422], [-2.686, 3.195, -13.375], [-1.346, 0.87, -12.498], [-5.084, -1.222, -12.456], [-0.229, 3.209, -12.107], [-3.694, 0.678, -11.306], [-2.37, 6.992, -12.074], [-7.221, 2.991, -11.856], [-3.994, 4.932, -11.849], [-2.427, 7.014, -9.592], [-0.051, 2.876, -9.432], [-5.021, 2.877, -9.046], [-3.383, -0.007, -9.289], [-5.913, 1.334, -8.99], [-3.236, 2.776, -8.962], [-5.778, -1.53, -8.954], [-5.869, 4.434, -8.981], [-0.982, 1.384, -8.94], [-0.852, 4.422, -8.918], [-3.448, 5.657, -8.963], [-0.753, 7.107, -8.919], [-4.993, -0.057, -8.098], [-0.054, -0.002, -8.067], [-2.505, 4.311, -8.047], [-2.452, 1.486, -7.66], [-5.02, -2.88, -7.745], [-7.494, 1.405, -7.709], [-4.19, 1.31, -6.804], [-6.507, 0.009, -6.707], [-1.737, 2.992, -6.689], [-4.216, -1.328, -6.781], [-6.705, 2.959, -6.749], [-4.069, 4.305, -6.756], [-6.715, -3.016, -6.706], [-1.575, 0.01, -6.746], [-1.729, 5.622, -6.695], [0.011, 2.873, -5.887], [-2.498, -1.446, -5.905], [-4.988, 2.865, -5.868], [-4.991, -0.013, -5.315], [-7.47, -4.313, -5.298], [-2.483, 4.322, -5.289], [-3.261, -0.13, -4.492], [-0.756, 1.564, -4.477], [-3.472, 2.877, -4.488], [-5.746, 4.177, -4.47], [-3.255, 5.885, -4.487], [-5.957, -1.444, -4.482], [-0.756, 4.181, -4.462], [-5.728, 1.562, -4.491], [-0.975, 7.201, -4.485], [-2.492, 1.439, -3.657], [-4.984, -2.878, -3.657], [0.0, 5.755, -3.657], [0.0, 2.878, -3.064], [-2.492, -1.439, -3.064], [-4.984, 2.878, -3.064], [-6.72, 0.128, -2.24], [-1.736, 2.75, -2.24], [-6.498, -2.878, -2.24], [-1.736, 0.128, -2.24], [-4.228, -1.567, -2.24], [-1.513, 5.755, -2.24], [-4.228, 4.445, -2.24], [-6.72, 2.75, -2.24], [-4.005, 1.439, -2.24], [-4.984, 0.0, -1.417], [-7.476, -4.316, -1.417], [-2.492, 4.316, -1.417], [-2.492, 1.439, -0.823], [-4.984, 5.755, -0.823], [-7.476, 1.439, -0.823], [-0.757, 1.311, 0.0], [-5.741, -1.311, 0.0], [-0.979, 4.316, 0.0], [-3.249, 5.627, 0.0], [-0.757, 7.322, 0.0], [-3.471, 0.0, 0.0], [-5.741, 1.311, 0.0], [-3.249, 3.006, 0.0], [-5.963, 4.316, 0.0], [0.0, 2.878, 0.823], [-2.492, -1.439, 0.823], [-4.984, 2.878, 0.823], [-4.984, 0.0, 1.417], [-7.476, -4.316, 1.417], [-2.492, 4.316, 1.417], [-4.228, 1.567, 2.24], [-6.72, -0.128, 2.24], [-4.005, -1.439, 2.24], [-6.72, -2.75, 2.24], [-1.736, -0.128, 2.24], [-6.498, 2.878, 2.24], [-1.736, 5.884, 2.24], [-4.228, 4.188, 2.24], [-1.513, 2.878, 2.24], [-2.492, 1.439, 3.064], [-4.984, -2.878, 3.064], [0.0, 5.755, 3.064], [0.0, 2.878, 3.657], [-2.492, -1.439, 3.657], [-4.984, 2.878, 3.657], [-5.736, -1.563, 4.472], [-3.253, 0.128, 4.471], [-5.966, 1.432, 4.467], [-0.757, 7.06, 4.468], [-5.755, 4.449, 4.478], [-0.974, 1.438, 4.481], [-3.244, 2.762, 4.484], [-0.758, 4.446, 4.478], [-3.472, 5.744, 4.474], [-4.984, 0.006, 5.297], [-7.49, -4.332, 5.308], [-2.484, 4.324, 5.319], [-2.491, 1.449, 5.895], [-4.996, -2.888, 5.852], [0.005, 5.752, 5.892], [-1.526, -0.007, 6.696], [-1.734, 5.642, 6.731], [-4.219, -1.365, 6.736], [-4.236, 1.335, 6.691], [-6.7, 2.994, 6.715], [-4.049, 4.322, 6.766], [-6.529, -0.023, 6.733], [-1.71, 3.005, 6.742], [-6.697, -2.962, 6.777], [-2.484, -1.44, 7.701], [-4.981, 2.862, 7.725], [-0.018, 2.891, 7.761], [-4.992, 0.002, 8.047], [-0.029, 0.014, 8.067], [-2.465, 4.298, 8.1], [-3.322, -0.128, 8.871], [-3.217, 5.797, 8.999], [-0.957, 7.262, 8.936], [-5.696, 1.491, 8.943], [-3.412, 2.922, 8.976], [-5.844, 4.17, 8.985], [-0.757, 1.507, 8.989], [-5.917, -1.378, 9.008], [-0.807, 4.242, 9.036], [-4.994, 5.727, 8.972], [-7.449, 1.5, 9.321], [-2.521, 1.405, 9.4], [-6.823, -1.563, 11.896], [-3.032, 4.898, 11.921], [-6.824, 2.69, 11.899], [-3.036, 0.622, 11.994], [-5.572, -3.772, 13.009], [-5.558, 0.56, 13.066], [-1.8, 2.77, 13.128], [-1.828, 7.051, 13.079], [-0.562, 4.873, 14.353], [-4.364, -1.706, 14.382], [-0.598, 0.509, 14.392], [-4.333, 2.663, 14.392], [-1.868, 2.558, 15.847], [-5.603, 0.374, 15.816], [-1.886, 6.868, 15.818], [-5.616, 4.749, 15.794], [-6.859, -1.665, 17.141], [-3.144, 0.485, 17.15], [-6.88, 2.654, 17.152], [-3.121, 4.801, 17.139], [-1.89, 2.707, 18.519], [-5.674, 0.544, 18.511], [-1.915, 7.012, 18.504], [-5.602, 4.876, 18.487], [-0.597, 4.922, 19.809], [-4.319, 2.754, 19.801], [-0.55, 0.602, 19.812], [-4.326, -1.567, 19.806], [-1.725, 2.814, 21.201], [-5.428, 0.654, 21.196], [-1.629, 7.142, 21.177], [-5.454, 4.963, 21.199], [-6.778, -1.51, 22.532], [-3.028, 0.598, 22.516], [-6.735, 2.773, 22.555], [-3.017, 4.892, 22.534], [-1.891, 2.632, 23.908], [-5.542, 0.594, 23.921], [-1.883, 7.026, 23.859], [-5.604, 4.938, 23.948]]}}], "notes_on_the_results": {"notes": ["the search could add or remove atoms at the chemical potentials given, as if from a reservoir, and the interface energy includes what that gained; had the two crystals been their only source, with pure elements left over, the same cells would give 1.64 J/m², or less if those elements reacted in turn"]}, "run_times": ["structure search with the learned potential PET-MAD (189 atoms): 551 s on 16 vCPUs (Intel Xeon).", "r²SCAN relaxation in our DFT code (189 atoms): 482 s on 16 vCPUs (Intel Xeon).", "r²SCAN single point in our DFT code (189 atoms): 2,981 s on 16 vCPUs (Intel Xeon)."]}